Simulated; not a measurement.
{"formula": "Fr2BiCuCl6", "space_group": "Fm-3m", "property": "spin–orbit splittings at the band edges", "method": {"name": "r²SCAN with spin–orbit coupling", "program": "dft", "known_error": "In our tests on 11 semiconductors with no atom heavier than tellurium, r²SCAN's split-off energies were typically 5% under the measured ones (in Carrier and Wei, arXiv:cond-mat/0403409), while its gaps are usually too narrow, and its spin splittings have had only one test against measurement (Sakano et al., arXiv:1205.3005)."}, "notes": ["The bands, and so the gap, were made self-consistent with spin–orbit coupling, with no atom moved.", "The crystal has an inversion, which with time reversal keeps every level twofold, so no band's spins are split.", "The remaining notes are on the crystal's structure and ground state.", "Nearly all the compounds of Fr from which the hull is built are copies of like elements' compounds, so a missing competing phase is likelier than usual.", "r²SCAN binds monovalent Cu in halides too weakly against divalent Cu and the metal, by 0.3 to 0.5 eV for each Cu atom in our tests against measurement. So it makes the real CuCl, CuBr and CuI unstable, and halides with less Cu too stable.", "r²SCAN+rVV10 puts Cu's and Ag's filled d levels too high, so such a compound's gap is typically 1 to 2 eV too narrow, and can close.", "With spin–orbit coupling a gap in r²SCAN+rVV10 is usually too narrow, so it needn't be nearer the real one than the gap without."], "structure": {"cell": {"a": 10.466}, "sites": [["Fr", "8c", 0.25, 0.25, 0.25], ["Bi", "4a", 0, 0, 0], ["Cu", "4b", 0.5, 0.5, 0.5], ["Cl", "24e", 0.2606, 0, 0]], "relaxed_in": "r²SCAN+rVV10", "starting_structure": "a guess, made by putting other elements into another crystal's structure, with its cell estimated from like compounds, by learned potentials and a fit to DFT's volumes"}, "values": {"r²SCAN_gap_without_the_coupling_eV": 1.17, "r²SCAN_gap_with_the_coupling_eV": 0.82, "valence_top_at": "X", "conduction_bottom_at": "Γ", "valence_spin_splitting_meV": 0, "valence_spin_splitting_coefficient_α_eV_Å": 0, "conduction_spin_splitting_meV": 0, "conduction_spin_splitting_coefficient_α_eV_Å": 0}, "ground_state": {"method": "r²SCAN+rVV10", "program": "dft", "energy_above_hull_meV_per_atom": 4, "magnetic_order": "none"}, "notes_on_the_results": {"notes": ["Without the coupling, the conduction edge at L has three levels within 2.00 eV. With it, the second pair of levels there lies 2.02 eV higher than the first, and the third 2.89 eV higher. The closest fit to one threefold level has a split-off energy of 1.63 eV. That doesn't count as a value, since levels so far apart may be unrelated, and fit by chance.", "Without the coupling, the valence edge isn't a threefold level that lies clear of the other bands, so it gets no split-off energy."]}, "run_times": {"this_property": ["r²SCAN single point, 2 runs (10 atoms): 8 s (3×3×3 k-mesh) and 8 s (5×5×5 k-mesh) on 4 vCPUs.", "r²SCAN single point with band energies, 2 runs (10 atoms, 3×3×3 k-mesh): 9 s (bands at 6 k-points) and 17 s (bands at 22 k-points) on 4 vCPUs (Intel Xeon).", "r²SCAN+SOC single point with band energies (10 atoms, 3×3×3 k-mesh, with a search for the band edges over many further k-points): 53 s on 16 vCPUs (Intel Xeon).", "Together these used 17 vCPU-minutes."]}}